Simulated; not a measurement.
{"formula": "ScMg2Au2", "space_group": "Pmmn", "property": "Bader charges", "method": {"name": "r²SCAN, with Bader's analysis of the density", "program": "our DFT code", "known_error": "In our tests on over 100 crystals, our DFT code's and VASP's mean charges of an element differed by 0.01 e in the median, and by about 0.3 e at most, in perchlorates, where our DFT code's match a calculation with all the electrons."}, "notes": ["Sites are numbered by element in the order of the structure's list, and are given only where an element's atoms differ by 0.05 e or more.", "A Bader charge is not an oxidation state: in a salt it's usually smaller, and in an alloy it also counts how the atoms share the space.", "Our own script averages the atoms' charges, and gives any maximum of the density on a bond between two like atoms of a non-metal or metalloid to those atoms.", "Electrons between the atoms, as in an electride, count as an atom's unless the density has a maximum there.", "The values leave out spin–orbit coupling."], "values": {"mean_charges_e": {"Sc": 1.62, "Mg": 1.5, "Au": -2.31}, "charges_of_unlike_sites_e": {"Mg1": 1.48, "Mg2": 1.53, "Au1": -1.82, "Au2": -2.8}, "mean_basin_volumes_Å3": {"Sc": 12.0, "Mg": 7.4, "Au": 38.6}}, "structure": {"origin_choice": 2, "cell": {"a": 4.584, "b": 4.615, "c": 9.845}, "sites": [["Sc", "2a", 0.25, 0.25, 0.173], ["Mg", "2a", 0.25, 0.25, 0.5079], ["Mg", "2a", 0.25, 0.25, 0.8266], ["Au", "2b", 0.25, 0.75, 0.0097], ["Au", "2b", 0.25, 0.75, 0.6643]], "relaxed_in": "r²SCAN", "starting_structure": "a calculated one from the Alexandria database"}, "ground_state": {"method": "r²SCAN", "program": "our DFT code", "energy_above_hull_meV_per_atom": 84, "magnetic_order": "none"}, "run_times": {"this_property": ["Our DFT code, r²SCAN single point with Bader charges (10 atoms, 448 k-points): 48 s on 4 vCPUs (Intel Xeon)."]}}